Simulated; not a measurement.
{"formula": "La3Mo4O16F", "space_group": "P-1", "property": "band gap", "method": {"name": "HSE06, without phonons or spin–orbit coupling, but for the values that name the coupling", "program": "dft"}, "notes": ["Coordinates of k are in the reciprocal axes of the conventional cell."], "structure": {"cell": {"a": 7.255, "b": 7.461, "c": 14.74, "alpha": 102.36, "beta": 101.33, "gamma": 100.24}, "sites": [["La", "2i", 0.1085, 0.1643, 0.2389], ["La", "2i", 0.2162, 0.7206, 0.3774], ["La", "2i", 0.2797, 0.6555, 0.1052], ["Mo", "2i", 0.1603, 0.4255, 0.8309], ["Mo", "2i", 0.2286, 0.2598, 0.4883], ["Mo", "2i", 0.3089, 0.0918, 0.015], ["Mo", "2i", 0.4003, 0.9246, 0.6715], ["O", "2i", 0.0291, 0.7859, 0.2139], ["O", "2i", 0.0697, 0.2275, 0.5616], ["O", "2i", 0.0915, 0.5448, 0.9321], ["O", "2i", 0.1249, 0.543, 0.7412], ["O", "2i", 0.1429, 0.9613, 0.9081], ["O", "2i", 0.164, 0.4168, 0.4186], ["O", "2i", 0.191, 0.9176, 0.7151], ["O", "2i", 0.2086, 0.0572, 0.3921], ["O", "2i", 0.24, 0.3051, 0.0436], ["O", "2i", 0.2631, 0.9957, 0.1141], ["O", "2i", 0.3346, 0.8928, 0.5466], ["O", "2i", 0.3951, 0.388, 0.8611], ["O", "2i", 0.4349, 0.8498, 0.2765], ["O", "2i", 0.4505, 0.8272, 0.0001], ["O", "2i", 0.4635, 0.3375, 0.5595], ["O", "2i", 0.4752, 0.2444, 0.3], ["F", "2i", 0.2317, 0.4854, 0.2309]], "relaxed_in": "r²SCAN", "starting_structure": "a calculated one from the Materials Project"}, "values": {"band_gap_eV": 5.09, "gap_type": "direct", "valence_top_at": "zone-boundary point k = (0.5, −0.5, 0.5)", "conduction_bottom_at": "zone-boundary point k = (0.5, −0.5, 0.5)", "least_direct_gap_eV": 5.09, "band_gap_with_spin_orbit_eV": 5.09}, "ground_state": {"method": "r²SCAN", "program": "dft", "energy_above_hull_meV_per_atom": 8, "band_gap_eV": 4.0, "magnetic_order": "none"}, "notes_on_the_results": {"notes": ["The valence bands are as high at the zone-boundary point k = (0.5, −0.5, 0), to within 0.01 eV.", "Spin–orbit coupling doesn't change the gap in r²SCAN on this structure, and so is taken not to change HSE06's."], "on_the_method": {"known_error": "In our tests on 35 oxides of early transition metals to which it gave over 4 eV, HSE06's gap was always wider than the measured one, mostly an edge of absorption, by 1.0 eV on average."}}, "run_times": {"this_property": ["HSE06 single point with band energies (48 atoms, 8 k-points, bands at 6 k-points): 66 s on 32 vCPUs (AMD EPYC).", "r²SCAN+SOC single point with band energies (48 atoms, 18 k-points, with a search for the band edges over many further k-points): 70 s on 16 vCPUs (AMD EPYC).", "Together these used 54 vCPU-minutes.", "Of these, the runs added for a study of the band edges with spin–orbit coupling (methods run: r²SCAN+SOC) used 19 vCPU-minutes.", "A calculation may also rest on runs that weren't added for it."]}}